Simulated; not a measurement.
{"formula": "Y6Ag5Sb", "space_group": "Immm", "property": "orbital make-up of the electronic states", "method": {"name": "r²SCAN, with Löwdin's projections of the states", "program": "our DFT code", "known_error": "In our tests on 61 crystals, our DFT code and VASP agreed within 0.05 eV on a centre and 1 point on a share nine times in ten, but another choice of orbitals often changes a share by 10 to 60% of itself, and typically moves a centre by 0.1 eV, or by 0.3 for an early metal's d and 0.7 for a metal's p."}, "notes": ["Our DFT code projects the states on free atoms' orbitals, made orthogonal by Löwdin's method, and our own script averages over energy, so counts and shares are approximate.", "A shell's centre is the mean energy of the middle 80% of its filled states, over all its element's atoms, and its marks are the means around their 10% and 90% points. Its count includes its share of the bonds, so a formally empty shell has one too.", "Energies are from the Fermi level, and states are counted down to −12 eV, or −17 for Y 4d, Sb 5s and Sb 5p. A shell may have gaps between its marks, so its centre is a mean and needn't be a level. Weight in a distant band can pull a mark far out, and the centre too.", "Densities of states are of both spins, and are converged to about 5%, except beside narrow peaks and in dips. Those at the Fermi level are averaged over about 0.1 eV, so beside a steep edge they take in its tail.", "The rest of the states lies in shells that aren't named, such as most elements' outer s, or in no orbital, as between the atoms. Most metals' empty p shells aren't projected on, so their neighbours' counts and shares take in part of that weight.", "The d shell of Y is wide enough to take in part of the neighbours' states, so its weight in the filled states and at the Fermi level can be too high.", "These states are calculated without spin–orbit coupling, which would split Sb 5p."], "values": {"filled_shells": {"Y 4d": {"electrons_per_atom": 2.1, "centre_eV": -2.07, "lower_mark_eV": -5.3, "upper_mark_eV": -0.3}, "Ag 4d": {"electrons_per_atom": 9.7, "centre_eV": -5.22, "lower_mark_eV": -5.5, "upper_mark_eV": -4.7}, "Sb 5s": {"electrons_per_atom": 1.5, "centre_eV": -10.2, "lower_mark_eV": -10.3, "upper_mark_eV": -7.8}, "Sb 5p": {"electrons_per_atom": 3.9, "centre_eV": -3.31, "lower_mark_eV": -5.2, "upper_mark_eV": -1.5}}, "states_at_the_fermi_level_per_eV_per_atom": 0.7, "mean_states_per_eV_per_atom_in_ranges_from_the_fermi_level": {"−1.5 to 0 eV": 0.55, "−0.3 to 0 eV": 0.61, "0 to 0.3 eV": 0.79, "0 to 1.5 eV": 0.9}, "shares_at_the_fermi_level_percent": {"Y 4d": 73, "Ag 4d": 4, "Sb 5p": 3, "the rest": 21}, "states_at_the_fermi_level_per_eV_per_atom_of_its_element": {"Y 4d": 1.02, "Ag 4d": 0.066, "Sb 5s": 0.013, "Sb 5p": 0.22}}, "structure": {"cell": {"a": 5.134, "b": 7.285, "c": 15.657}, "sites": [["Y", "4g", 0, 0.2452, 0], ["Y", "8l", 0, 0.2518, 0.3314], ["Ag", "2b", 0, 0.5, 0.5], ["Ag", "4i", 0, 0, 0.1662], ["Ag", "4j", 0.5, 0, 0.3229], ["Sb", "2c", 0.5, 0.5, 0]], "relaxed_in": "r²SCAN", "starting_structure": "a calculated one from the Alexandria database"}, "ground_state": {"method": "r²SCAN", "program": "our DFT code", "energy_above_hull_meV_per_atom": 51, "magnetic_order": "none"}, "notes_on_the_results": {"notes": ["Within 1.5 eV of the Fermi level the density of states, per eV and atom and averaged over about 0.1 eV, is highest (1.38) at +0.45 eV. It stays above half of that from −0.03 to +0.62 eV. Within 1.5 eV of the Fermi level it is lowest (0.26) at the lower end of that range."]}, "run_times": {"this_property": ["Our DFT code, r²SCAN single point with density of states (12 atoms, 7×7×7 k-mesh, 14×14×14 k-mesh for the density of states): 74 s on 16 vCPUs (AMD EPYC)."]}}